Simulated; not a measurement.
{"formula": "RbVO2(SO4)·3H2O", "space_group": "P2_1", "property": "spontaneous polarisation and its reversal", "method": {"name": "r²SCAN, by the Berry phase along a path from a relaxed non-polar structure, at 0 K", "program": "The DFT code, with our own scripts for that structure, the path, the branch and the barrier", "known_error": "The error of these figures isn't known, since our tests against measurement counted no such run."}, "notes": ["Of six far references that were found, DFT was given only the one that a learned potential, PET-OMat, chose after relaxing each itself. No value here is the potential's.", "References were sought only in the crystal's primitive cell. An antipolar order that needs a larger cell wasn't tried, and could lie far lower, even below the crystal.", "The search can miss a real ferroelectric, as in our tests it did NaNO₂, which reverses by turning its groups.", "The remaining notes are on the crystal's structure and ground state.", "In a chromate or an alkali metal's vanadate, the gap in r²SCAN can be too wide, as four were by 15 to 23% in our tests."], "caution": "Some of these results are doubtful; see the notes after them.", "values": {"spontaneous_polarisation_μC_per_cm2": null, "switching_barrier_upper_bound_meV_per_atom": null, "polar_well_depth_upper_bound_meV_per_atom": null, "ideal_switching_field_upper_bound_MV_per_cm": null}, "structure": {"cell": {"a": 6.217, "b": 9.854, "c": 6.709, "beta": 108.01}, "sites": [["Rb", "2a", 0.1933, -0.0026, 0.1858], ["V", "2a", 0.1196, 0.3441, 0.3781], ["H", "2a", 0.0259, 0.11, 0.6513], ["H", "2a", 0.191, 0.612, 0.2665], ["H", "2a", 0.2755, 0.5536, 0.6914], ["H", "2a", 0.3176, 0.4204, 0.8173], ["H", "2a", 0.3909, 0.688, 0.0752], ["H", "2a", 0.4663, 0.1974, 0.6925], ["S", "2a", 0.4182, 0.8482, 0.7333], ["O", "2a", 0.0427, 0.2898, 0.1408], ["O", "2a", 0.066, 0.5547, 0.2842], ["O", "2a", 0.1785, 0.2055, 0.5218], ["O", "2a", 0.1829, 0.8759, 0.589], ["O", "2a", 0.2202, 0.4607, 0.6883], ["O", "2a", 0.38, 0.7091, 0.2129], ["O", "2a", 0.4374, 0.3908, 0.3995], ["O", "2a", 0.4447, 0.7032, 0.7822], ["O", "2a", 0.4672, 0.9322, 0.9198]], "relaxed_in": "r²SCAN", "starting_structure": "a calculated one from the Materials Project"}, "ground_state": {"method": "r²SCAN", "program": "dft", "energy_above_hull_meV_per_atom": 4, "magnetic_order": "none"}, "notes_on_the_results": {"notes": ["This run failed a check, so its figures are only in these notes, as calculated, and aren't given as values. The route that was found is so long and so high that it says little of the crystal's own polarisation.", "The polarisation came out as 24.4 μC/cm², along −b. The polarisation is the change from the reference, a non-polar structure halfway to the reversed crystal, on the one branch that the Berry phase follows over 11 points of a path from there to the crystal, which are interpolated and not relaxed. It is the charge that this route carries, and one that moves other atoms, or turns whole molecules, can give another size or the opposite sign.", "Relaxed with its symmetry held, the reference has space group C222_1, and came out 62.0 meV per atom above the crystal.", "With its own axes and origin, it has a = 6.111 Å, b = 14.953 Å and c = 9.728 Å, with Rb at 4a (0.1078, 0, 0), V at 4b (0, 0.7976, 0.25), H at 8c (0.0998, 0.2544, 0.5236), H at 8c (0.1314, 0.4811, 0.8593), H at 8c (0.1498, 0.38, 0.8837), S at 4b (0, 0.3468, 0.25), O at 4b (0, 0.9038, 0.25), O at 8c (0.0294, 0.2532, 0.9187), O at 8c (0.0319, 0.3997, 0.3733), O at 8c (0.1882, 0.2819, 0.2302) and O at 8c (0.2296, 0.4309, 0.848).", "From the reference to the crystal, the crystal's sites move along the polarisation by Rb +0.98, V +0.03, H1 +0.10, H2 −0.38, H3 −0.72, H4 +0.35, H5 +0.49, H6 +0.16, S −0.01, O1 +0.56, O2 −0.39, O3 −0.27, O4 −0.48, O5 −0.16, O6 +0.39, O7 −0.24, O8 +0.20 and O9 +0.37 Å, measured from the mean of the O atoms. The largest shift in any direction is 1.67 Å, of H.", "Barrier to reversal: at most 170 meV per atom, at 41% of the way from the crystal to the reference. The points between the two are interpolated and not relaxed, so the hump may be far smaller or absent on a better path, and another route could be easier. Without the hump, the barrier would be the reference's own height.", "Ideal switching field: at most 326 MV/cm, from the path's steepest slope of the energy against the polarisation, with the whole crystal turning over at once. Real crystals switch at far lower fields, by moving the walls between domains, if they don't break down first.", "The path has a gap at every point that was calculated, and the reference's is 2.15 eV.", "The search found only far references, which take a large shear, or a shift of over 1.2 Å for some atom or 0.56 Å as a root mean square. A real crystal may well not switch by so long a route."]}, "run_times": {"this_property": ["The learned potential PET-OMat, screening of polarisation-switching paths (36 atoms, 6 paths): 2.3 min on 4 vCPUs (AMD EPYC).", "r²SCAN relaxation, 3 runs (36 atoms): from 10 s (24 k-points, 2 steps) to 37 s (24 k-points, 18 steps) on 16 vCPUs (AMD EPYC), summing to 65 s.", "r²SCAN single point with band energies, 2 runs (36 atoms, 24 k-points): 11 s (bands at 11 k-points) and 18 s (bands at 50 k-points) on 16 vCPUs (AMD EPYC).", "r²SCAN single point with Berry-phase polarisation, 11 runs (36 atoms, 100 k-points): 13 to 21 s each on 16 vCPUs (AMD EPYC), summing to 3.2 min.", "Together these used 85 vCPU-minutes."]}}